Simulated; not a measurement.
{"title": "On chlorinated monoclinic HfO₂(-111), with 9.2 Cl per nm², one Hf atom takes 3 C₂H₅ in exchange for the surface's halide", "sort": "ligand exchange", "process": "A model of a step in thermal atomic layer etching. Materials and reagents are varied systematically, so this pair needn't be a known or workable etch.", "surface": "chlorinated monoclinic HfO₂(-111), with 9.2 Cl per nm². The reacting atom is one of the top Hf atoms, chosen for its bonds to Cl. As prepared it has 4 O and 3 Cl as neighbours, of which no Cl is terminal. But the starting surface here is a rebuilt form that a search found, 0.76 eV below the prepared one in r²SCAN+rVV10, in which the Hf atom has already come out onto the surface, 3.2 Å from its site, and has 5 Cl and 1 O as neighbours. Some O and Cl have also changed sites.", "notation": "Each energy is that of its equation's right side less the left, so it's negative where energy is released. What isn't in square brackets is a gas.", "series": [{"series": "On surfaces of HfO₂ that end in a halide, a metal atom takes 3 C₂H₅ in exchange for the surface's halide", "what_changes": "the face or the site", "here": "chlorinated monoclinic HfO₂(-111), with 9.2 Cl per nm²"}, {"series": "On chlorinated monoclinic HfO₂(-111), with 9.2 Cl per nm², one Hf atom takes 3 of an anionic ligand in exchange for the surface's halide", "what_changes": "the ligand", "here": "C₂H₅"}, {"series": "On chlorinated monoclinic HfO₂(-111), with 9.2 Cl per nm², one Hf atom takes one C₂H₅ after another", "what_changes": "their number", "here": 3}], "method": {"slab": "The slab was cut from the bulk crystal, with 3 trilayers, of which the lowest is held. Some of the top layer's O were each exchanged for two Cl, at places that were sought with the learned potential PET-MAD and ranked in r²SCAN+rVV10. Its back has the same ending, which is held too. For this record DFT relaxed all but the 42 held atoms of the slab's 120 (Hf₃₆O₆₀Cl₂₄), in a periodic cell of 11.87 by 12.09 Å at 114° (1.31 nm²) that is 30 Å high.", "dft": "Plane-wave PAW DFT in our DFT code, with a cutoff of 570 eV (around which the plane waves fade out), the Γ point alone, Gaussian smearing of 0.02 eV and a dipole correction. Each gas is one molecule in a box, at the same cutoff. Structures were converged on r²SCAN+rVV10's own forces, to 0.03 eV/Å unless a doubt says otherwise, by our optimiser, in which a learned potential only chooses the next point. Each energy is then a single point with a search for lower electronic states, magnetic ones included. The values in HSE06-D3(BJ), rev-vdW-DF2, RPBE and ωB97M-V are such single points on r²SCAN+rVV10's structures, and not those methods' own minima or saddles. RPBE has no dispersion term, so can put a state that dispersion binds, as it does a large adsorbed molecule, far too high.", "search": "Each changed surface was searched with the potential PET-MAD-S 1.6, learned from r²SCAN without spin, with D3(BJ) added, in 288 to 576 relaxations from random starts, short hot dynamics, ligands placed anew and hops of anions. Only forms in which every ligand is whole and bonded to the reacting atom, and no other metal atom has moved by over 1.6 Å, were counted. Those counts include a deeper search, from new starts and with more moves of anions, for the starting surface, the surface with 2 C₂H₅ on its Hf atom and 2 Cl fewer, the surface with 3 C₂H₅ on its Hf atom and 3 Cl fewer and the surface without its Hf atom and 4 Cl. The prepared surface stays the start unless DFT puts another form over 0.1 eV lower. The vacancy was also searched without the limit on moves, which gained 0.1 eV at most. More starts were then made from these states' forms and their relatives' (with other ligands, or more or fewer, on this slab or a like one), and most were first relaxed and ranked with a second learned potential. Such a start led DFT to the given form of [the starting surface], [the surface with 2 C₂H₅ on its Hf atom and 2 Cl fewer] and [the surface with 3 C₂H₅ on its Hf atom and 3 Cl fewer]. This record's counts and times leave out that ranking, and the starts that weren't kept. Molecules' shapes and spins were searched with the learned potential OrbMol-v2. DFT relaxed the lowest one or few of each, and its own lowest is given. A lower form may exist."}, "known_errors": ["This sort missed our check against the temperatures at which chlorosilanes and TiCl₄ begin to etch fluoride powders, which tests only an order. Over 17 cases, the energy of an atom's whole removal from one flat face in r²SCAN+rVV10 put 28 of 38 like pairs (74%) in the measured order, where the mark was 75% and chance gives 50%. Those cases rest on seven slabs, and no other ligand or sort of surface was tested.", "A search with twice the effort and another seed led DFT to a form of one of the changed surfaces over 0.1 eV lower in 11 of 46 repeated cases (by up to 1.33 eV). Those repeats were made without any deeper search. On halides, slabs with 1.5 to 2.1 times the atoms changed 12 cases' energies by 0.076 eV on average (2.1% of their mean size), and by at most 0.22. VASP, on the same structures and where it found the same total moments, changed 26 cases' energies by 0.035 eV on average (1.3% of their mean size), and by at most 0.18. A finer k-mesh changed 24 cases' energies by 0.007 eV on average (0.2% of their mean size), and by at most 0.08.", "With two or more ligands on the atom, one search alone can miss a far lower form. ", "Molecules and crystals passed our check of the changes between like cases, against measured or tabulated enthalpies, which include the vibrations that these energies lack. r²SCAN+rVV10's mean errors, with their shares of the enthalpies' mean size, were 0.17 eV (5%) for 19 sublimations of halides, 0.10 eV (9%) for 13 gaseous dimers and adducts, 0.31 eV (33%) for 9 gas reactions that each exchange two to four F for Cl (half of it from InF₃ alone) and 0.33 eV (35%) for 4 reactions that form gaseous acetylacetonates. In the first two groups its values mostly lie above the enthalpies. On r²SCAN+rVV10's structures the four shares were 4, 8, 50 and 52% in HSE06-D3(BJ); 11, 10, 39 and 46% in rev-vdW-DF2; 43, 42, 41 and 53% in RPBE; 4, 5, 35 and 24% in ωB97M-V.", "Energies are electronic ones, extrapolated to no smearing, with no zero-point, thermal or entropy terms and no spin–orbit coupling. They hold for this slab and coverage, and the slab's size wasn't varied for this case.", "These are differences between minima. No barrier was calculated, nor any decomposition of the ligands, and each gas is the one written molecule, though some would condense or form larger ones."], "doubts": ["Its Cl are crowded, as close as about 3 Å, so taking one off also releases strain."], "values": [{"quantity": "energy to take up the last ligand from its acid", "definition": "[the surface with 2 C₂H₅ on its Hf atom and 2 Cl fewer] + C₂H₆ → [the surface with 3 C₂H₅ on its Hf atom and 3 Cl fewer] + HCl", "eV": {"r²SCAN+rVV10": 2.53, "HSE06-D3(BJ)": 2.48, "rev-vdW-DF2": 2.44, "RPBE": 2.78, "ωB97M-V": 2.48}, "agreement": "The 4 methods with dispersion agree on the sign, and span 0.09 eV, or 4% of r²SCAN+rVV10's value. RPBE, without dispersion, has the same sign as r²SCAN+rVV10."}, {"quantity": "energy for the atom to leave with its ligands", "definition": "[the surface with 3 C₂H₅ on its Hf atom and 3 Cl fewer] → [the surface without its Hf atom and 4 Cl] + HfCl(C₂H₅)₃", "eV": {"r²SCAN+rVV10": 2.28, "HSE06-D3(BJ)": 2.53, "rev-vdW-DF2": 1.85, "RPBE": -0.4, "ωB97M-V": 2.55}, "agreement": "The 4 methods with dispersion agree on the sign, and span 0.70 eV, or 31% of r²SCAN+rVV10's value. RPBE, without dispersion, has the opposite sign to r²SCAN+rVV10."}, {"quantity": "energy for the atom to leave as its plain halide", "definition": "[the starting surface] → [the surface without its Hf atom and 4 Cl] + HfCl₄", "eV": {"r²SCAN+rVV10": 2.27, "HSE06-D3(BJ)": 2.53, "rev-vdW-DF2": 1.85, "RPBE": 0.02, "ωB97M-V": 2.51}, "agreement": "The 4 methods with dispersion agree on the sign, and span 0.68 eV, or 30% of r²SCAN+rVV10's value."}, {"quantity": "energy of the whole removal from this site", "definition": "[the starting surface] + 3 C₂H₆ → [the surface without its Hf atom and 4 Cl] + HfCl(C₂H₅)₃ + 3 HCl", "eV": {"r²SCAN+rVV10": 9.14, "HSE06-D3(BJ)": 9.26, "rev-vdW-DF2": 8.49, "RPBE": 6.85, "ωB97M-V": 9.23}, "agreement": "The 4 methods with dispersion agree on the sign, and span 0.77 eV, or 8% of r²SCAN+rVV10's value. RPBE, without dispersion, has the same sign as r²SCAN+rVV10."}], "notes": ["In the search for the surface with 2 C₂H₅ on its Hf atom and 2 Cl fewer, the learned potential met a form 0.74 eV below the given one, in which a ligand broke up or bonded to another atom than a metal's, and which DFT didn't calculate. That potential is unreliable where electrons pass to such a metal: it put a hydride on ZrF₄ 2.2 eV lower with its H moved to an F, which in r²SCAN+rVV10 is 2.7 eV higher.", "With 2 C₂H₅, a form with a ligand on a neighbouring atom may lie lower.", "Around the vacancy, 1 of the surface's own O has changed site. That state's energy includes this, on which the methods can differ much."], "states": {"about": "All of these are r²SCAN+rVV10's, unless a key names another method. An atom's number is its place in the cell, and a bonded neighbour is any atom within about 1.3 times the sum of the covalent radii. A slab's gap and edges are those of the whole thin slab at its k-points, surface states and underside included, so they aren't the material's own. Where a molecule has no bound empty level, its LUMO is a state of its box. The dipole is the whole cell's, and is positive where its positive end is on top. Numbers differ from state to state. Positions are those of the reacting atom, its ligands and their bonded neighbours, or of the atoms around a vacancy, with the vacuum along +z.", "each": [{"state": "the starting surface", "formula": "Hf₃₆O₆₀Cl₂₄", "other_starts_relaxed_by_dft_lie_higher_by_eV": [0.72, 0.72, 0.75, 0.76], "bonded_neighbours_Å": {"Hf107": "O104 2.06, Cl109 2.29, Cl110 2.34, Cl120 2.50, Cl114 2.52, Cl116 2.86"}, "bonds_that_tie_it_to_the_surface_Å": {"Hf107": [2.06, 2.5, 2.52, 2.86]}, "bader_charges_e": {"Hf107": 2.5}, "gap_eV": {"r²SCAN+rVV10": 3.55, "HSE06-D3(BJ)": 4.51}, "band_edges_from_the_vacuum_eV": {"r²SCAN+rVV10": {"highest_filled": -7.9, "lowest_empty": -4.36}, "HSE06-D3(BJ)": {"highest_filled": -8.5, "lowest_empty": -4.0}}, "dipole_e_Å": -0.1, "positions_Å": "O104 6.71 9.08 15.71; Hf107 6.29 8.54 17.65; Cl109 7.94 8.76 19.23; Cl110 4.61 7.65 19.00; Cl114 7.03 6.25 16.92; Cl116 3.93 8.69 16.04; Cl120 5.54 10.93 17.63"}, {"state": "the surface with 2 C₂H₅ on its Hf atom and 2 Cl fewer", "formula": "Hf₃₆C₄H₁₀O₆₀Cl₂₂", "other_starts_relaxed_by_dft_lie_higher_by_eV": [0.55, 0.58, 0.76, 1.28, 1.28, 1.33, 1.33], "bonded_neighbours_Å": {"Hf107": "O104 2.12, C119 2.17, C126 2.19, Cl118 2.52, Cl112 2.52, Cl114 2.97"}, "bonds_that_tie_it_to_the_surface_Å": {"Hf107": [2.12, 2.52, 2.52, 2.97]}, "ligands'_bonds_to_metal_atoms_Å": ["C₂H₅: C119–Hf107 2.17", "C₂H₅: C126–Hf107 2.19"], "rise_from_its_starting_place_Å": 0.04, "bader_charges_e": {"Hf107": 2.37, "C119": -0.48, "C126": -0.47, "sum over the ligands": -0.96}, "gap_eV": {"r²SCAN+rVV10": 2.47, "HSE06-D3(BJ)": 3.42}, "dipole_e_Å": 0.28}, {"state": "the surface with 3 C₂H₅ on its Hf atom and 3 Cl fewer", "formula": "Hf₃₆C₆H₁₅O₆₀Cl₂₁", "other_starts_relaxed_by_dft_lie_higher_by_eV": [0.66, 0.69, 0.75, 2.44, 2.67, 2.72, 2.84], "bonded_neighbours_Å": {"Hf107": "O104 2.11, C118 2.19, C132 2.21, C125 2.28, Cl112 2.62, Cl114 2.86"}, "bonds_that_tie_it_to_the_surface_Å": {"Hf107": [2.11, 2.62, 2.86]}, "ligands'_bonds_to_metal_atoms_Å": ["C₂H₅: C118–Hf107 2.19", "C₂H₅: C125–Hf101 2.75, C125–Hf107 2.28", "C₂H₅: C132–Hf107 2.21"], "rise_from_its_starting_place_Å": -0.01, "bader_charges_e": {"Hf107": 2.35, "C118": -0.48, "C125": -0.56, "C132": -0.46, "sum over the ligands": -1.57}, "gap_eV": {"r²SCAN+rVV10": 2.37, "HSE06-D3(BJ)": 3.31}, "band_edges_from_the_vacuum_eV": {"r²SCAN+rVV10": {"highest_filled": -6.12, "lowest_empty": -3.75}, "HSE06-D3(BJ)": {"highest_filled": -6.71, "lowest_empty": -3.4}}, "dipole_e_Å": 0.33, "positions_Å": "Hf101 5.33 10.64 14.96; O104 6.68 9.08 15.61; Hf107 6.28 8.66 17.64; Cl112 7.06 6.27 16.87; Cl114 3.87 8.77 16.09; C118 7.87 8.64 19.14; C119 7.99 9.75 20.18; H120 7.63 7.69 19.65; H121 8.84 8.45 18.67; H122 7.03 9.97 20.67; H123 8.70 9.50 20.98; H124 8.34 10.68 19.73; C125 5.67 10.85 17.68; C126 4.46 11.15 18.58; H127 6.60 10.92 18.29; H128 5.84 11.72 17.04; H129 4.51 12.16 19.00; H130 3.52 11.08 18.02; H131 4.39 10.45 19.41; C132 4.76 7.78 18.98; C133 3.24 7.74 19.00; H134 5.13 8.33 19.87; H135 5.16 6.76 19.13; H136 2.81 8.73 18.89; H137 2.84 7.13 18.19; H138 2.85 7.32 19.93"}, {"state": "C₂H₆", "formula": "C₂H₆", "bonded_neighbours_Å": {"H1": "C2 1.09"}, "bader_charges_e": {"H1": -0.02, "C2": 0.06}}, {"state": "HCl", "formula": "HCl", "bonded_neighbours_Å": {"H1": "Cl2 1.28"}, "bader_charges_e": {"H1": 0.29, "Cl2": -0.29}}, {"state": "the surface without its Hf atom and 4 Cl", "formula": "Hf₃₅O₆₀Cl₂₀", "other_starts_relaxed_by_dft_lie_higher_by_eV": [0.0, 0.34, 0.34, 0.5], "bonded_neighbours_Å": {"Cl115": "Hf94 2.48, Hf101 2.60", "O104": "Hf88 1.93, Hf101 1.98", "Hf101": "O104 1.98, O98 1.98, O77 2.00, O93 2.15, O87 2.29, Cl115 2.60", "Hf94": "O99 2.06, O85 2.11, O82 2.12, O93 2.16, O73 2.22, Cl115 2.48, Cl111 2.68", "Cl108": "Hf59 2.53, Hf89 2.55", "Cl109": "Hf95 2.54, Hf100 2.62", "Hf89": "O105 2.04, O80 2.05, O85 2.20, O83 2.25, O71 2.34, Cl114 2.38, Cl108 2.55", "Hf88": "O104 1.93, O84 2.08, O92 2.14, O79 2.20, O72 2.24, O87 2.26, Cl113 2.69"}, "gap_eV": {"r²SCAN+rVV10": 3.48, "HSE06-D3(BJ)": 4.45}, "dipole_e_Å": 0.34, "positions_Å": "Hf88 2.24 9.04 14.48; Hf89 7.80 5.41 14.71; Hf94 8.46 9.37 14.71; Hf101 5.12 10.62 14.81; O104 3.85 9.27 15.52; Cl108 5.81 6.82 13.96; Cl109 3.71 5.14 16.27; Cl115 6.57 9.03 16.29"}, {"state": "HfCl(C₂H₅)₃", "formula": "HfC₆H₁₅Cl", "other_starts_relaxed_by_dft_lie_higher_by_eV": [0.0], "bonded_neighbours_Å": {"Hf1": "C17 2.17, C3 2.19, C10 2.20, C18 2.73, Cl2 2.34"}, "bader_charges_e": {"Hf1": 2.23, "Cl2": -0.67, "C3": -0.47, "C10": -0.47, "C17": -0.45}, "homo_lumo_gap_eV": {"r²SCAN+rVV10": 4.44, "HSE06-D3(BJ)": 5.4}, "positions_Å": "Hf1 9.57 9.59 8.62; Cl2 10.82 11.00 7.22; C3 9.51 7.57 7.80; C4 10.56 7.22 6.74; H5 9.60 6.88 8.66; H6 8.49 7.40 7.40; H7 11.57 7.39 7.11; H8 10.44 7.85 5.85; H9 10.50 6.18 6.41; C10 10.50 9.56 10.61; C11 9.86 10.52 11.61; H12 10.51 8.53 11.01; H13 11.56 9.82 10.46; H14 8.82 10.26 11.83; H15 9.85 11.55 11.24; H16 10.39 10.54 12.57; C17 7.52 10.24 8.90; C18 7.14 9.00 9.72; H19 6.87 10.39 8.04; H20 7.48 11.15 9.51; H21 8.02 8.44 10.11; H22 6.59 8.27 9.12; H23 6.56 9.22 10.61"}, {"state": "HfCl₄", "formula": "HfCl₄", "bonded_neighbours_Å": {"Hf1": "Cl5 2.30, Cl4 2.30, Cl2 2.30, Cl3 2.30"}, "bader_charges_e": {"Hf1": 2.39, "Cl5": -0.6}}]}, "run_times": ["r²SCAN+rVV10 relaxation in our DFT code, with the learned potential PET-MAD choosing the steps, 33 runs (115 to 138 atoms): 49 to 620 s each on 16 vCPUs (AMD EPYC, AMD EPYC 9755, Intel Xeon).", "r²SCAN+rVV10 single point in our DFT code, with a search for lower electronic states, 33 runs (115 to 138 atoms): 109 to 562 s each on 16 vCPUs (AMD EPYC, AMD EPYC 9755, Intel Xeon).", "search for low forms with the learned potential PET-MAD and D3(BJ), 8 runs (115 to 138 atoms): 1,152 to 4,690 s each on 16 vCPUs (AMD EPYC, Intel Xeon).", "search for low forms with the learned potential PET-MAD and D3(BJ), 3 runs (115 to 120 atoms): 1,703 to 2,134 s each on 32 vCPUs (AMD EPYC, Intel Xeon).", "rev-vdW-DF2 single point in our DFT code, with a search for lower electronic states, 5 runs (115 to 138 atoms): 59 to 202 s each on 16 vCPUs (AMD EPYC, AMD EPYC 9755).", "RPBE single point in our DFT code, with a search for lower electronic states, 5 runs (115 to 138 atoms): 42 to 156 s each on 16 vCPUs (AMD EPYC, AMD EPYC 9755).", "HSE06-D3(BJ) single point in our DFT code, with a search for lower electronic states, 3 runs (120 to 138 atoms): 22 to 32 s each on one H100.", "ωB97M-V single point in our DFT code, with a search for lower electronic states, 3 runs (120 to 138 atoms): 72 to 77 s each on one H100.", "search for a molecule's low forms with the learned potential OrbMol-v2, 4 runs (2 to 23 atoms): 9 to 156 s each on 8 vCPUs (AMD EPYC, Intel Xeon).", "r²SCAN+rVV10 relaxation of a molecule in our DFT code, with the learned potential OrbMol-v2 choosing the steps, 5 runs (2 to 23 atoms): 13 to 152 s each on 16 vCPUs (AMD EPYC).", "r²SCAN+rVV10 single point of a molecule in our DFT code, with a search for lower electronic states, 3 runs (2 to 8 atoms): 37 to 41 s each on 8 vCPUs (AMD EPYC).", "rev-vdW-DF2 single point of a molecule in our DFT code, with a search for lower electronic states, 3 runs (2 to 8 atoms): 21 to 23 s each on 8 vCPUs (AMD EPYC).", "RPBE single point of a molecule in our DFT code, with a search for lower electronic states, 3 runs (2 to 8 atoms): 9 to 12 s each on 8 vCPUs (AMD EPYC).", "HSE06-D3(BJ) single point of a molecule in our DFT code, with a search for lower electronic states, 2 runs (2 to 8 atoms): 17 to 24 s each on 8 vCPUs (AMD EPYC).", "ωB97M-V single point of a molecule in our DFT code, with a search for lower electronic states, 2 runs (2 to 8 atoms): 60 to 65 s each on 8 vCPUs (AMD EPYC).", "HSE06-D3(BJ) single point in our DFT code, with a search for lower electronic states (115 atoms): 23 s on one H200.", "ωB97M-V single point in our DFT code, with a search for lower electronic states (115 atoms): 60 s on one H200.", "r²SCAN+rVV10 single point of a molecule in our DFT code, with a search for lower electronic states, 2 runs (23 atoms): 62 to 67 s each on 16 vCPUs (AMD EPYC).", "rev-vdW-DF2 single point of a molecule in our DFT code, with a search for lower electronic states (23 atoms): 26 s on 16 vCPUs (AMD EPYC).", "RPBE single point of a molecule in our DFT code, with a search for lower electronic states (23 atoms): 29 s on 16 vCPUs (AMD EPYC).", "HSE06-D3(BJ) single point of a molecule in our DFT code, with a search for lower electronic states (23 atoms): 122 s on 16 vCPUs (Intel Xeon).", "ωB97M-V single point of a molecule in our DFT code, with a search for lower electronic states (23 atoms): 373 s on 16 vCPUs (Intel Xeon).", "HSE06-D3(BJ) single point of a molecule in our DFT code, with a search for lower electronic states (5 atoms): 12 s on one H100.", "ωB97M-V single point of a molecule in our DFT code, with a search for lower electronic states (5 atoms): 16 s on one H200.", "HSE06-D3(BJ) single point in our DFT code, with a search for lower electronic states (115 atoms): 547 s on 16 vCPUs (AMD EPYC).", "ωB97M-V single point in our DFT code, with a search for lower electronic states (115 atoms): 2,744 s on 16 vCPUs (AMD EPYC)."]}